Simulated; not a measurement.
{"formula": "DyPdBi", "space_group": "F-43m", "property": "point defect", "of": {"defect": "Te on Bi's site"}, "method": {"name": "HSE06 supercell at one k-point, with the atoms held where r²SCAN left them after a search in PBEsol, and corrected for its size", "program": "VASP 6.6.1, with our DFT code for the band gap and the permittivities, our DFT code for the step to the valence-band top, and pydefect 0.10.1 for the correction", "known_error": "Twenty donors' levels were 0.13 eV from measured ones on average, but the eight deeper than 0.1 eV were 0.3 off and the worst 1.2; those tests had no host whose gap r²SCAN closes. Any check of this hybrid's levels against measurement, here or in the notes, used r²SCAN's step from the supercell's highest filled level to the valence-band top. None was repeated with the hybrid's own step, which is used here. That step is calculated in our DFT code, and is taken to be the same in VASP."}, "notes": ["A shallow level's depth isn't the hybrid's own, since the model takes its mass and permittivity from the study in r²SCAN.", "The remaining notes are on the crystal's structure and ground state.", "Dy is calculated as trivalent, with its 4f electrons held in the core, so their moment and levels are left out. Its PAW file is pslibrary's, regenerated with an added f projector that was set by agreement with VASP.", "Without spin–orbit coupling, the gap in r²SCAN of a compound of Pb, Bi or Po can be far wider than the real one, as it is in PbTe and Bi₂Te₃.", "The ground state's values with spin–orbit coupling are our DFT code's without it, plus the changes that VASP finds in r²SCAN, since our DFT code can't add it with our PAW files that hold 4f electrons in the core."], "caution": "Some of these results are doubtful; see the notes after them.", "structure": {"cell": {"a": 6.668}, "sites": [["Dy", "4a", 0, 0, 0], ["Pd", "4c", 0.25, 0.25, 0.25], ["Bi", "4b", 0.5, 0.5, 0.5]], "relaxed_in": "r²SCAN", "starting_structure": "a calculated one from the Materials Project"}, "values": {"host_band_gap_eV": 0.24, "stable_charges": null, "transition_levels": [{"charges": "+1/0", "above_valence_band_eV": 0.24, "below_conduction_band_eV": 0.0, "kind": "shallow donor"}]}, "ground_state": {"method": "r²SCAN", "program": "our DFT code", "energy_above_hull_meV_per_atom": 0, "magnetic_order_without_4f_moments": "none"}, "notes_on_the_results": {"notes": ["Charges from +1 to −1 were calculated, in a supercell of 48 atoms whose images lie 11.5 Å apart. There, at one mean-value k-point, away from Γ, VASP relaxed ten defect structures with PBEsol, and then, with r²SCAN, the best at each charge that the defect held. A relaxation stops, often at its first step in the second functional, once it is predicted to gain under 4 meV more in the first or 8 meV in the second, and that gain is counted. One that runs out of steps may have up to 50 meV left. The size correction (after Kumagai and Oba) uses a static permittivity of 20, from our DFT code's perturbation theory with r²SCAN. That functional gives this crystal a direct gap of only 0.09 eV, so the permittivity is a rough one, from a coarse k-mesh that avoids the points of high symmetry.", "VASP then ran HSE06 on two of the defect's structures and on the perfect cell, with the atoms held. Those are the states that were stable in r²SCAN or might become so, and the hybrid hasn't tested any other charge. The valence-band top is the perfect cell's highest level, moved by HSE06's own step from its k-point to the true top, and the gap of 0.2 eV is HSE06's by our DFT code. Spin–orbit coupling is left out, and may narrow that gap by up to about 1 eV. The 4f electrons of Dy are held in the core, so any band edge, level or trapping that they would bring is left out. The step from the perfect cell's highest filled level to the valence-band top is 0.70 eV, by two HSE06 runs in our DFT code on r²SCAN's structures: the perfect supercell at its one k-point, and the crystal's own cell on a k-mesh. Having only one k-point shifts that level, usually downwards through the exact exchange, and counting the step from it cancels that error.", "The level (+1/0) is shallow: no deeper state of its electron was found, and a hydrogen-like model with a calculated band mass of 0.093 free-electron masses binds it by under 0.01 eV.", "Counting from the valence-band top, the study from r²SCAN's energies, in the same gap, has (+1/0) shallow, under 0.01 eV from the conduction-band bottom by a hydrogen-like model.", "At a charge of +1, it has 4 Pd at 2.84 Å and 6 Dy at 3.35 Å, where Bi had 4 Pd at 2.89 Å and 6 Dy at 3.33 Å.", "In HSE06 some of the charge is in a band at a charge of 0, so that state is left out.", "This method can miss carriers that trap themselves on low-spin Co in its oxides, so it may miss one on Pd here, and a shallow level may in truth be deep. At a charge of −1 the extra electrons spread widely from each of the search's usual starting structures that settled in PBEsol, whose conduction band lies too low. So four distorted starting structures were relaxed again at a k-point where that band lies 0.60 eV higher. None gave a settled structure with those electrons localised in the gap. A DX centre isn't ruled out.", "These further numbers aren't settled. A state at a charge of 0 isn't counted, since some of the charge is in a band. If it is counted, then by HSE06's own states, at +1 and 0, (+1/0) lies 0.09 eV above the valence-band top. The energy of so spread an electron depends on the cell. At its one k-point, the perfect crystal's lowest empty level lies 0.08 eV above the conduction-band bottom, and the electron gains up to 0.11 eV by exchange with itself.", "With so narrow a gap in r²SCAN the bands are far from parabolic, so the band mass is rough, and so is a shallow level's depth. Only the nearest neighbours are listed, so longer bonds may be left out.", "This study doesn't settle the stable charges, so no value is given for them."]}, "run_times": {"this_property": ["Our DFT code, r²SCAN single point, 2 runs (3 atoms): 4 s (5×5×5 k-mesh) and 13 s (14×14×14 k-mesh) on 4 vCPUs (AMD EPYC).", "Our DFT code, HSE06 single point (3 atoms, 6×6×6 k-mesh): 9 s on 16 vCPUs (AMD EPYC).", "Our DFT code, HSE06 single point with band energies, 3 runs (3 atoms, 6×6×6 k-mesh, bands at 2 k-points): 20 to 24 s each on 16 vCPUs (AMD EPYC), summing to 65 s.", "Our DFT code, r²SCAN single point with band energies (3 atoms, 6×6×6 k-mesh, bands at 4 k-points): 4 s on 4 vCPUs (AMD EPYC).", "Our DFT code, r²SCAN DFPT permittivity and Born charges with their ground state (3 atoms, 5×5×5 k-mesh): 43 s on 4 vCPUs (AMD EPYC).", "Our DFT code, r²SCAN DFPT Γ-point phonons with their ground state (3 atoms, 5×5×5 k-mesh): 58 s on 4 vCPUs (AMD EPYC).", "pydefect, finite-size charge corrections, 10 runs: 2 to 9 s each on 4 vCPUs, summing to 63 s.", "Our DFT code, HSE06 single point of the perfect supercell for the step to the valence-band top (48 atoms, 1 k-point): 44 s on 16 vCPUs (Intel Xeon).", "Our DFT code, HSE06 single point with band edges for the step to the valence-band top (3 atoms, 392 k-points): 28 s on 16 vCPUs (Intel Xeon).", "Its runs, timed or not, include those on the perfect crystal, and the semilocal search for the defect's structures."]}}